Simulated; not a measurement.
{"formula": "FeCrO2F2", "space_group": "Pmm2", "property": "Bader charges", "method": {"name": "r²SCAN+U+rVV10 (U = 2.5 eV on Fe and 1 eV on Cr), with Bader's analysis of the density", "program": "our DFT code", "known_error": "In our tests on over 100 crystals, our DFT code's and VASP's mean charges of an element differed by 0.01 e in the median, and by about 0.3 e at most, in perchlorates, where our DFT code's match a calculation with all the electrons."}, "notes": ["A Bader charge is not an oxidation state: in a salt it's usually smaller, and in an alloy it also counts how the atoms share the space.", "Our own script averages the atoms' charges, and gives any maximum of the density on a bond between two like atoms of a non-metal or metalloid to those atoms.", "The remaining notes are on the crystal's structure and ground state.", "In our tests on oxides, the gap in r²SCAN with a U missed measured ones by 0.5 eV on average, and was about as often too wide as too narrow.", "r²SCAN+U+rVV10 can choose the wrong magnetic order, or give one to a crystal that really has none."], "values": {"mean_charges_e": {"Fe": 1.99, "Cr": 1.94, "O": -1.23, "F": -0.73}, "mean_basin_volumes_Å3": {"Fe": 7.6, "Cr": 7.8, "O": 11.8, "F": 13.2}}, "structure": {"cell": {"a": 3.029, "b": 3.865, "c": 5.572}, "sites": [["Fe", "1a", 0, 0, 0], ["Cr", "1d", 0.5, 0.5, 0.3198], ["O", "1b", 0, 0.5, 0.0843], ["O", "1c", 0.5, 0, 0.2503], ["F", "1b", 0, 0.5, 0.5402], ["F", "1c", 0.5, 0, 0.7777]], "relaxed_in": "r²SCAN+U+rVV10 (U = 2.5 eV on Fe and 1 eV on Cr)", "starting_structure": "a calculated one from the Open Quantum Materials Database"}, "ground_state": {"method": "r²SCAN+U+rVV10", "program": "our DFT code", "energy_above_hull_meV_per_atom": 64, "magnetic_order": "antiferromagnetic"}, "run_times": {"this_property": ["Our DFT code, r²SCAN+U+rVV10 single point with Bader charges (12 atoms, 300 k-points, spin-polarised): 30 s on 16 vCPUs (AMD EPYC)."]}}